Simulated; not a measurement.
{"formula": "KGdAuSe3", "space_group": "Cmcm", "property": "band gap", "method": {"name": "HSE06, without phonons or spin–orbit coupling", "program": "dft", "known_error": "In our tests HSE06 left no gap in two magnets that are measured to have one of about 1 eV or more."}, "notes": ["The calculation keeps the crystal's symmetry, so it could miss a gap that needs orbitals or charges to order, or atoms to pair."], "caution": "The crystal's structure or ground state is in some doubt; see the notes after the results.", "values": {"band_gap_eV": 0.0}, "structure": {"cell": {"a": 4.096, "b": 14.846, "c": 10.621}, "sites": [["K", "4c", 0, 0.2453, 0.25], ["Gd", "4a", 0, 0, 0], ["Au", "4c", 0, 0.5301, 0.25], ["Se", "4c", 0, 0.9198, 0.25], ["Se", "8f", 0, 0.3674, 0.5559]], "relaxed_in": "r²SCAN+rVV10", "starting_structure": "a guess, made by putting other elements into a structure that a learned potential had relaxed, and scaling its cell"}, "ground_state": {"method": "r²SCAN+rVV10", "program": "dft", "energy_above_hull_meV_per_atom": 124, "band_gap_eV": 0.0, "band_gap_with_spin_orbit_eV": 0.0, "magnetic_order": "ferromagnetic", "kind_of_order_is_decided_in_this_method": false}, "notes_on_the_results": {"notes": ["Neither spin has a gap at the Fermi level in HSE06.", "The remaining notes are on the crystal's structure and ground state.", "The magnetic order is undecided, since the lowest states are too close to rank with confidence.", "r²SCAN+rVV10 can choose the wrong magnetic order in a metal."]}, "run_times": {"this_property": ["HSE06 single point with band energies (12 atoms, 81 k-points, bands at 5 k-points, spin-polarised): 11 min on 16 vCPUs (Intel Xeon).", "HSE06 single point with band energies (12 atoms, 81 k-points, bands at 5 k-points, spin-polarised): 6.4 min on 32 vCPUs (Intel Xeon).", "PBEsol+U single point, 2 runs (12 atoms, 10 k-points, spin-polarised): 11 to 12 s each on 4 vCPUs (AMD EPYC).", "PBEsol+U search for the lowest filling of the orbitals (12 atoms, 10 k-points, spin-polarised, light settings): 9 s on 4 vCPUs (AMD EPYC).", "Together these used 6.5 vCPU-hours."]}}